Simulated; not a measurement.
{"formula": "Ca2Ni3RhAs4", "space_group": "P-4m2", "property": "plasma frequency and Fermi velocity", "method": {"name": "r²SCAN", "program": "The DFT code and BoltzTraP2 26.3.1", "known_error": "In our tests on 28 metals, its plasma frequencies missed the measured ones by 13% in the median and were mostly too high, most of all in the magnets Fe and FeSn, at 1.7 and 2.6 times the measured."}, "notes": ["BoltzTraP2 interpolated the bands from 1088 irreducible k-points. The sums over the Fermi surface are at 300 K, without spin–orbit coupling. The plasma frequency is Drude's, unscreened. All electrons are taken to have one mean free path λ, which isn't calculated. Correlations that make electrons heavier are left out.", "These are the figures of the magnetic order that is given, and can change much with that order.", "The remaining notes are on the crystal's structure and ground state.", "r²SCAN can give a metal moments that are too large, or that the real one lacks, and can choose the wrong order."], "caution": "The crystal's structure or ground state is in some doubt; see the notes after the results.", "values": {"plasma_frequency_eV": 3.38, "rms_fermi_velocity_1e5_m_per_s": 3.61, "resistivity_times_mean_free_path_1e-16_ohm_m2": 18.6, "lowest_plasma_frequency_eV": 2.64, "highest_plasma_frequency_eV": 3.69, "resistivity_times_mean_free_path_along_best_axis_1e-16_ohm_m2": 15.3, "resistivity_times_mean_free_path_along_worst_axis_1e-16_ohm_m2": 32.6}, "structure": {"cell": {"a": 4.134, "c": 9.694}, "sites": [["Ca", "2g", 0, 0.5, 0.2545], ["Ni", "1a", 0, 0, 0], ["Ni", "2g", 0, 0.5, 0.619], ["Rh", "1b", 0.5, 0.5, 0], ["As", "1c", 0.5, 0.5, 0.5], ["As", "1d", 0, 0, 0.5], ["As", "2g", 0, 0.5, 0.8594]], "relaxed_in": "r²SCAN", "starting_structure": "a calculated one from the Alexandria database"}, "ground_state": {"method": "r²SCAN", "program": "dft", "energy_above_hull_meV_per_atom": 25, "magnetic_order": "antiferromagnetic", "kind_of_order_is_decided_in_this_method": false}, "notes_on_the_results": {"notes": ["The plasma frequency is 3.69 eV in the ab plane and 2.64 along c, with a root mean square of 3.38. On their own k-mesh, these sums have 0.55 states per eV and atom at the Fermi level.", "The resistivity times λ is 15.3 × 10⁻¹⁶ Ω m² in the ab plane and 32.6 along c, with a harmonic mean of 18.6.", "The remaining notes are on the crystal's structure and ground state.", "The magnetic order is undecided, since the lowest states are too close to rank with confidence."]}, "run_times": {"this_property": ["r²SCAN single point with band energies, 12 runs (20 atoms, 288 k-points, spin-polarised): from 44 s (bands at 40 k-points) to 4.7 min (bands at 363 k-points) on 16 vCPUs (AMD EPYC), summing to 34 min.", "BoltzTraP2, band interpolation and Boltzmann transport, 5 runs (20 atoms, 24 bands): from 5 s (84 irreducible k-points) to 20 s (1,088 irreducible k-points) on 4 vCPUs (AMD EPYC), summing to 46 s.", "Together these used 9.2 vCPU-hours."]}}